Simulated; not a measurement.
{"formula": "Ca3RhIn2", "space_group": "C2/c", "property": "optical response and colour of a metal", "method": {"name": "r²SCAN", "program": "dft", "known_error": "In our tests on 21 metals, its reflectance near 633 nm missed the measured one by 4 percentage points in the median, but by 19 to 28 in copper, TiN and AuAl₂, and in an earlier test by 38 in VN."}, "notes": ["The spectrum is that of independent particles, without local fields or spin–orbit coupling. The free electrons' damping isn't calculated, but taken as 0.1 eV. The transitions between bands are smeared by 0.1 eV, and their lifetimes, which would smooth peaks and dips, are left out.", "A reflectance is a flat surface's at normal incidence, and the colour is that of its mirror reflection in daylight. They and ε are means over polarisations. The film is free-standing and has that mean ε, and the sunlight is AM1.5G. The sphere is far smaller than the wavelength, and a value for a range is a mean over photon energy.", "The lowest plasmon is taken as the first energy at which ε₁ rises through zero with an ε₂ under 2, or under 5 if that zero is sharp. The strongest peak of energy loss can lie far higher. Over 8 eV ε₁ often grazes zero, so the plasmon can be many eV wide, and another zero could have counted. Its energy hasn't been tested against measurement."], "structure": {"cell": {"a": 10.271, "b": 8.799, "c": 7.824, "beta": 113.52}, "sites": [["Ca", "4e", 0, 0.0205, 0.25], ["Ca", "8f", 0.1268, 0.4043, 0.9709], ["Rh", "4e", 0, 0.3223, 0.25], ["In", "8f", 0.1929, 0.2326, 0.6337]], "relaxed_in": "r²SCAN", "starting_structure": "a calculated one from the Alexandria database"}, "values": {"unscreened_plasma_energy_of_free_electrons_eV": 2.56, "least_unscreened_plasma_energy_over_polarisations_eV": 2.15, "polarisation_of_plasmon_and_onset": "in the direction in which the crystal conducts best", "lowest_plasmon_eV": 10.3, "interband_onset_eV": null, "reflectance_percent": {"450 nm": 50, "550 nm": 53, "633 nm": 53, "650 nm": 53}, "permittivity_at_633_nm": {"ε1": -2.4, "ε2": 16}, "interband_ε2": {"0.5 eV": 45, "0.75 eV": 35, "1 eV": 26, "1.25 eV": 21, "1.5 eV": 20, "2 eV": 16, "3 eV": 8.5, "5 eV": 4.8}, "plasmonic_quality_−ε1/ε2_at_633_nm": 0.15, "colour_CIELAB": {"L*": 78, "a*": -2, "b*": 3, "C*": 3}, "sunlight_absorbed_by_an_opaque_piece_percent": 45, "daylight_through_a_10_nm_film_percent": 30, "width_of_hyperbolic_range_eV": 0.0, "absorption_of_a_small_sphere_in_water_um2_per_um3": {"400 to 700 nm": 23, "700 to 1350 nm": 6.9}, "mean_interband_ε2_from_800_to_2500_nm": 28}, "ground_state": {"method": "r²SCAN", "program": "dft", "energy_above_hull_meV_per_atom": 71, "magnetic_order": "none"}, "notes_on_the_results": {"notes": ["The free electrons' plasma energy is 2.56 eV (3.0 nearly perpendicular to the bc plane, 2.5 along b and 2.2 at 6° from c). The plasmon is given for light polarised in the direction in which the crystal conducts best. With the transitions between bands, the lowest plasmon lies at 10.30 eV, where that polarisation's ε₁ rises through zero and ε₂, with the free electrons' part, is 0.59.", "For light polarised in the direction in which the crystal conducts best, the ε₂ of the transitions between bands is already over 1 at 0.3 eV, the lowest energy that is looked at, so no onset is given. A clear window, in which it stays under 1 just above the plasmon, is looked for only where the plasmon lies under 5 eV.", "At 633 nm, by axis, ε is −6.7 + 19i at 50° from a, −0.41 + 19i at 27° from c and −0.16 + 12i along b. Depending on the polarisation, the reflectance runs from 45 to 58%, a contrast of 13 points.", "The absorption of a small sphere of it in water has no strong, clear peak between 0.5 and 5 eV, but rises to 83 μm² per μm³ by 5 eV. The sphere's plasmon needs ε₁ near −3.5 and a small ε₂.", "From 0.50 eV to 1.75 eV, ε₁ is negative for one polarisation and positive for another, and that is the widest of several such stretches. But to count as hyperbolic it has to be larger in size than ε₂ in both, and no such range is 0.05 eV wide. Within that stretch it comes nearest at 1.02 eV, where ε is −15 + 25i along b and 14 + 24i at 15° from c."]}, "run_times": {"this_property": ["r²SCAN single point with independent-particle optics (12 atoms, 200 k-points, 204 bands, k·p interpolation between the k-points): 65 s on 16 vCPUs (Intel Xeon)."]}}